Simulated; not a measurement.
{"formula": "La2CuFeO6", "space_group": "R-3", "property": "refractive index and optical absorption", "method": {"name": "r²SCAN+U by independent particles, moved to HSE06's gap, without excitons, local fields, phonons or spin–orbit coupling", "program": "dft", "known_error": "We have no test on magnets, and in our tests on 54 other crystals with direct gaps over 1.2 eV, it missed the refractive index measured below the gap by 3% on average."}, "notes": ["In a magnet one shift for all transitions is crude, and those within an ion's own shell, which colour many such crystals, are missing. r²SCAN+U misplaces the f levels of La, so the transitions from or to them are unreliable.", "The onsets share the error of HSE06's gap. In our tests on 44 magnetic insulators of 3d metals, HSE06 missed the measured gap, mostly an edge of absorption, by 0.7 eV on average, and was usually too wide.", "Coordinates of k are in the reciprocal axes of the conventional cell.", "The remaining notes are on the crystal's structure and ground state.", "r²SCAN+U can choose the wrong magnetic order, or give one to a crystal that really has none."], "caution": "The crystal's structure or ground state is in some doubt; see the notes after the results.", "values": {"refractive_index_at_long_wavelengths": 2.83, "electronic_permittivity": 7.99, "refractive_index_at_589_nm": 4.14, "refractive_index_at_589_nm_by_polarisation": {"across c": 3.91, "along c": 4.57}, "birefringence_at_long_wavelengths": 0.067, "birefringence_at_589_nm": 0.664, "abbe_number": null, "onset_of_direct_absorption_at_1_per_μm_eV": 1.86, "onset_above_band_gap_eV": 0.46, "onset_of_direct_absorption_at_10_per_μm_eV": 1.95, "direct_absorption_at_589_nm_per_μm": 59, "efficiency_of_an_ideal_solar_cell_0.5_μm_thick_by_direct_absorption_percent": 17.9}, "structure": {"cell": {"a": 5.543, "c": 13.299}, "sites": [["La", "6c", 0, 0, 0.2495], ["Cu", "3a", 0, 0, 0], ["Fe", "3b", 0, 0, 0.5], ["O", "18f", 0.0015, 0.4397, 0.2499]], "relaxed_in": "r²SCAN+U (U = 2.5 eV on Fe)", "starting_structure": "a calculated one, made by putting other elements into a structure from the Materials Project or the Crystallography Open Database and relaxing it with the learned potential PET-OMat"}, "ground_state": {"method": "r²SCAN+U", "program": "dft", "energy_above_hull_meV_per_atom": 0, "magnetic_order": "ferrimagnetic"}, "notes_on_the_results": {"notes": ["Every transition is moved up by 0.86 eV, which makes the least direct gap 1.85 eV, as in HSE06. The band gap in HSE06 is 1.40 eV, and without phonons nothing is absorbed between the two.", "The transition across r²SCAN+U's least direct gap, at the zone-boundary point k = (0.5, 0, 0.5), is weak: its Kane energy 2|p|²/m is 0.75 eV, as a mean over polarisations (1.1 across c and 0.01 along c). The first transition at that point whose mean Kane energy is 1 eV or more lies 0.13 eV higher. But absorption is strong just above that gap, so the transition across the least direct gap doesn't describe the edge.", "The polarisations' onsets lie close together: their spread, from where one reaches 1 per μm to where all do, is 0.08 eV.", "Up to 9 eV, the mean ε₂, smoothed, has peaks of 17 at 2.1 eV, 3.1 at 3.8 eV, 5.8 at 5.0 eV and 3.9 at 7.1 eV.", "Light of 589 nm lies above the direct gap, so the index there is the real part of a complex one, which we haven't tested and which can change fast with the wavelength. The mean index doesn't rise from 656 nm to 486, where it is 4.35 and 2.28, so it has no Abbe number.", "Sunlight (AM1.5G) offers 32.8 mA/cm² above the band gap of 1.40 eV, of which a film 500 nm thick on a mirror, with no reflection at its front, absorbs 17.9 by direct transitions. With only the radiative loss of a perfect absorber with that gap, a film's efficiency would be 17.9%. With so indirect a gap a real film also absorbs with a phonon's help, as silicon does, and could be far more efficient.", "The remaining notes are on the crystal's structure and ground state.", "The crystal has moments on Cu, which has no U, and in our tests on such compounds the gap in r²SCAN+U was typically a third of HSE06's."]}, "run_times": {"this_property": ["HSE06 single point with band energies (10 atoms, 4×4×4 k-mesh, bands at 1 k-point, spin-polarised): 33 s on 16 vCPUs (AMD EPYC).", "r²SCAN+U single point with independent-particle optics, 2 runs (10 atoms, 7×7×7 k-mesh, spin-polarised): 56 s (1 k-point for the optics, 43 empty bands) and 10 min (57 empty bands) on 4 vCPUs (AMD EPYC).", "Together these used 54 vCPU-minutes."]}}